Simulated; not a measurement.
{"formula": "Sc2Zn2Ge3", "space_group": "C2/m", "property": "plasma frequency and Fermi velocity", "method": {"name": "r²SCAN", "program": "The DFT code and BoltzTraP2 26.3.1", "known_error": "In our tests on 28 metals, its plasma frequencies missed the measured ones by 13% in the median and were mostly too high, most of all in the magnets Fe and FeSn, at 1.7 and 2.6 times the measured."}, "notes": ["BoltzTraP2 interpolated the bands from 4912 irreducible k-points. The sums over the Fermi surface are at 300 K, without spin–orbit coupling. The plasma frequency is Drude's, unscreened. All electrons are taken to have one mean free path λ, which isn't calculated. Correlations that make electrons heavier are left out."], "structure": {"cell": {"a": 14.635, "b": 4.013, "c": 10.947, "beta": 126.53}, "sites": [["Sc", "4i", 0.0842, 0, 0.4302], ["Sc", "4i", 0.2332, 0, 0.8297], ["Zn", "4i", 0.0927, 0, 0.1668], ["Zn", "4i", 0.4554, 0, 0.1845], ["Ge", "4i", 0.1269, 0, 0.9734], ["Ge", "4i", 0.3218, 0, 0.657], ["Ge", "4i", 0.4088, 0, 0.3729]], "relaxed_in": "r²SCAN", "starting_structure": "a calculated one from the Alexandria database"}, "values": {"plasma_frequency_eV": 3.0, "rms_fermi_velocity_1e5_m_per_s": 4.63, "resistivity_times_mean_free_path_1e-16_ohm_m2": 27.0, "lowest_plasma_frequency_eV": 2.3, "highest_plasma_frequency_eV": 3.74, "resistivity_times_mean_free_path_along_best_axis_1e-16_ohm_m2": 18.2, "resistivity_times_mean_free_path_along_worst_axis_1e-16_ohm_m2": 44.0}, "ground_state": {"method": "r²SCAN", "program": "dft", "energy_above_hull_meV_per_atom": 29, "magnetic_order": "none"}, "notes_on_the_results": {"notes": ["The plasma frequency is 3.74 eV along b, 2.79 at 4° from the normal to the bc plane and 2.30 at 4° from c, with a root mean square of 3.00. On their own k-mesh, these sums have 0.30 states per eV and atom at the Fermi level.", "The resistivity times λ is 18.2 × 10⁻¹⁶ Ω m² along b, 29.8 normal to the bc plane and 44.0 along c, with a harmonic mean of 27.0."]}, "run_times": {"this_property": ["r²SCAN single point with band energies, 11 runs (14 atoms, 180 k-points): from 11 s (bands at 88 k-points) to 82 s (bands at 1,638 k-points) on 16 vCPUs (AMD EPYC), summing to 7.5 min.", "BoltzTraP2, band interpolation and Boltzmann transport, 4 runs (14 atoms, 6 bands): from 3 s (88 irreducible k-points) to 16 s (1,667 irreducible k-points) on 4 vCPUs (AMD EPYC), summing to 27 s.", "BoltzTraP2, band interpolation and Boltzmann transport (14 atoms, 6 bands, 4,912 irreducible k-points): 62 s on 32 vCPUs (AMD EPYC).", "Together these used 2.6 vCPU-hours."]}}